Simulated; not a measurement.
{"formula": "RuO2", "space_group": "P4_2/mnm", "property": "the optical frequencies, with the atoms that move in each", "method": {"name": "lattice dynamics at Γ, starting from the crystal as relaxed in vdW-DF2", "program": "VASP 6.6.1", "run_in": "vdW-DF2", "as_run": ["VASP calculated the vibrations at Γ from displacements in vdW-DF2, for the relaxed crystal."], "in_general": "The harmonic frequencies at the zone centre of the primitive cell are calculated in the ground state's own method and magnetic order, for a metal or an insulator. They leave out the longitudinal shift, anharmonicity and the rest of the zone, so they can't show that a crystal is stable. Against 15 or more crystals' measurements, r²SCAN's and HSE06's highest frequency was typically 2 or 3% off, more if soft. Our DFT code gives the force constants, or VASP the forces on displaced atoms, from which our own scripts take them. The scripts impose the crystal's symmetry and the acoustic sum rule, and find the modes."}, "notes": ["VASP calculated the vibrations at Γ from displacements in vdW-DF2, for the relaxed crystal."], "structure": {"cell": {"a": 4.609, "c": 3.196}, "sites": [["Ru", "2a", 0, 0, 0], ["O", "4f", 0.305, 0.305, 0]], "relaxed_in": "vdW-DF2", "starting_structure": "a measured one from the Crystallography Open Database"}, "values": {"lowest_optical_vibration_at_Γ_in_cm⁻¹": 175, "highest_vibration_at_Γ_without_the_longitudinal_shift_in_cm⁻¹": 640}, "notes_on_the_results": {"notes": ["Optical vibrations at Γ in cm⁻¹, each with the element that has the largest share of its kinetic energy: 175 (100% O), 178 (95% Ru), 266 (×2, 98% Ru), 402 (100% O), 406 (×2, 83% O), 452 (×2, 100% O), 507 (76% O), 551 (95% O), 558 (100% O), 578 (×2, 91% O), 640 (100% O).", "Each element's frequency in cm⁻¹, if one of its atoms moved in every primitive cell, all in step, with the other atoms held, as a root mean square over sites and directions: Ru 246 and O 474. That leaves out the forces between an atom and its own copies, the nearest 3.2 Å away, so an atom that moved alone could be far faster. The root mean square of all the frequencies at Γ, with the three acoustic ones as zero, is 412 cm⁻¹."]}, "run_times": {"this_calculation": ["VASP, vdW-DF2 forces in one displaced cell for Γ phonons, 5 runs (6 atoms, 1,296 k-points): 2.2 to 4.2 min each on 16 vCPUs, summing to 14 min."]}}